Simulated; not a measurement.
{"formula": "SnGeTe2", "space_group": "R-3m", "property": "infrared spectrum", "method": {"name": "r²SCAN+rVV10, from the harmonic vibrations at Γ and the Born charges, with the response to a field in r²SCAN", "program": "dft", "known_error": "In our tests of r²SCAN on 200 measured infrared and Raman lines of 41 crystals, half of the frequencies were within 1.6% and nine in ten within 7%, soft ones worst, but no intensity was compared with a measurement."}, "notes": ["By symmetry, the optical modes are A1g + Eg, seen in Raman spectra alone; and 2A2u + 2Eu, seen in infrared spectra alone.", "The lines are at their harmonic, transverse frequencies, and a negative one is imaginary. Stability away from Γ wasn't calculated. Intensities are areas, averaged over directions and for a mole of the formula as it's written. A relative one has the largest as 100, and is null where symmetry forbids the line. Brackets give the direction of the field that is absorbed. Only the main shares of the kinetic energy are given.", "The remaining notes are on the crystal's structure and ground state.", "With spin–orbit coupling a gap in r²SCAN+rVV10 is usually too narrow, so it needn't be nearer the real one than the gap without."], "caution": "Some of these results are doubtful; see the notes after them.", "structure": {"cell": {"a": 4.337, "c": 21.304}, "sites": [["Sn", "3a", 0, 0, 0], ["Ge", "3b", 0, 0, 0.5], ["Te", "6c", 0, 0, 0.2443]], "relaxed_in": "r²SCAN+rVV10", "starting_structure": "a calculated one from the Alexandria database"}, "values": {"infrared_active_lines": 4, "strongest_line_cm-1": null}, "ground_state": {"method": "r²SCAN+rVV10", "program": "dft", "energy_above_hull_meV_per_atom": 36, "magnetic_order": "none"}, "notes_on_the_results": {"notes": ["In r²SCAN+rVV10 the least direct gap is only 0.22 eV, under our limit of 0.3 eV, below which the response to a field may not be converged. So the spectrum's numbers are only as calculated, and the instability is unsure too. None but the number of lines counts as a value.", "The mode at 82i cm⁻¹ would give the strongest line if its frequency were real.", "The Born charges, as means over directions and each element's atoms, are 8.39 for Sn, 9.48 for Ge and −8.93 for Te.", "An imaginary frequency means that in r²SCAN+rVV10 the crystal would distort along that vibration. Moving the atoms along the vibration at 82i cm⁻¹ would lower the space group to Cm or C2, or further, depending on how its components are combined.", "Spin–orbit coupling closes the gap in r²SCAN+rVV10, so these values, which leave it out, may be far off.", "The remaining notes are on the crystal's structure and ground state.", "In r²SCAN+rVV10, a gap as narrow as this crystal's is often half the real one, or less."]}, "run_times": {"this_property": ["r²SCAN+rVV10 finite-difference Γ-point phonons with their ground state (4 atoms, 392 k-points): 16 s on 16 vCPUs (AMD EPYC).", "r²SCAN DFPT permittivity and Born charges with their ground state (4 atoms, 392 k-points, 1,568-point k-mesh for the density and further k-points of its own for the field's response): 3.8 min on 16 vCPUs (Intel Xeon).", "Together these used 64 vCPU-minutes."]}}